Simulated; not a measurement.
{"property": "capture of carriers at a defect's level", "host": "wurtzite GaN", "formula": "GaN", "space_group": "P6_3mc", "defect": "Li on a site of Ga next to Mg on a site of Ga", "symbol": "Li_Ga–Mg_Ga", "level": "(+1/0)", "series": ["Capture at the levels of Li_Ga–Mg_Ga in wurtzite GaN", "Capture at the (+1/0) level of Li_Ga in wurtzite GaN, alone and with a neighbouring defect", "Capture at the (+1/0) level of Mg_Ga in wurtzite GaN, alone and with a neighbouring defect"], "method": "Every value is calculated by DFT, and not measured, in our plane-wave PAW DFT code. Each is under its method's name: the screened hybrid HSE06; DD-r²SCAN, which is r²SCAN with a share of 1/ε∞ = 0.184 of unscreened exact exchange; the middle-range hybrid HISS; or plain r²SCAN, whose gap is too narrow. The cell has 156 sites, on r²SCAN's lattice, with one mean-value k-point and smooth cutoffs centred on 480 eV (HSE06 and HISS) and 510 eV (DD-r²SCAN and r²SCAN). Each charge's start came from a search of many sites, shapes and spins in r²SCAN and HSE06, on an earlier build, or from further HSE06 relaxations that bettered it. HSE06 relaxed those starts. To find two states that a downhill path joins, one charge's structure is then given the other charge and relaxed. Each method relaxed both states at those spins, and followed each along the line through the minima, with closed shells kept unpolarised. Lower electronic states were searched for at both minima's structures, and not at the other points. The points take a looser SCF tolerance than the default, which moved a test's energy by under 0.2 meV. Where the carrier leaves its orbital on the defect, the difference of the two curves is extended as a straight line. Levels have Kumagai and Oba's correction (Phys. Rev. B 89, 195205), and count from that method's own band edges. The ions beyond the cell are added, as a second vibration that a point charge displaces, to the relaxation energies, Huang–Rhys factors, light, barriers and cross-sections. Cross-sections follow Alkauskas, Yan and Van de Walle (Phys. Rev. B 90, 075202), on each method's anharmonic curves. All take HSE06's electron–phonon coupling with the bands within 26 meV of the edge, uncorrected for the cell's charge, and a point charge's Sommerfeld factor at HSE06's harmonic mean mass. That analysis is by our own code. There is no spin–orbit coupling, dispersion term, vibrational entropy or narrowing of the gap by vibrations.", "lab_check": {"result": "This kind missed most of the marks that were set before it was compared with measurements. Only its levels passed. The figures are HSE06's, mostly for Si, Ge and GaN, and no gate oxide or silicon nitride was checked.", "levels": "Passed in HSE06 and DD-r²SCAN, and missed in the other two. 55 of 57 were found, and missed by 0.13 eV on average (10% of the gap), and by up to 0.67. DD-r²SCAN's missed by 0.13, HISS's by 0.18 and r²SCAN's by 0.28. Differences within a host missed by 0.14 eV, which is 90% of their mean size, though those over 0.2 eV had the right sign in 93% of pairs. The only three in oxides (Ga₂O₃ and ZnO) were all about 0.4 eV too shallow (34 to 71% of their depth). HSE06's gaps of GaN and AlN are 8% too narrow, and the other hybrids' 5 to 16% too wide. Oxides' gaps may be further off.", "relaxation_energies": "Missed. 20 were too large by 0.17 eV on average (53% of the measured mean), as an offset and not a factor, and the other hybrids' were larger still. In GaN about 0.07 eV of that comes from how the measured ones are defined. Changes within a host were good to 28%, and those over 0.1 eV had the right sign in 96% of pairs. Ten phonon energies were 37% too low, largely as they leave out the ions beyond the cell.", "light": "Missed. All 16 energies were too low, by 0.45 eV on average (17%; DD-r²SCAN's missed by 12% and HISS's by 11%) and by up to 1.3 in ZnO, though changes over 0.2 eV within a host all had the right sign. Ten widths in GaN were within 11% on average, but their order was unreliable.", "cross_sections": "Missed badly. 30 of 44 got a value. The 16 that release under three times their relaxation energy were off by a median factor of 10, and by up to 10⁵. The other 14 were off by a median factor of about 6,000, and by up to 10¹⁰ or more, nearly all too low, as were all 7 at attractive centres.", "barriers": "Missed. The cross-sections' own had a value for only 11, which missed by 0.02 eV on average, or as much as their size. Of the 16 classical barriers on the curves, 8 were under 0.1 eV, and the rest were 0.12 to 2.3 eV. So a high barrier or a small cross-section here doesn't show that the real capture is slow."}, "known_error": "A random sample, of 69 levels of 25 defects, was repeated in HSE06 in a cell about twice as large, at one k-point. In gaps over 2 eV the levels moved by 0.3% of the gap on average, the relaxation energies by 1.5% of their mean and the barriers by 5% of theirs. In narrower gaps those were 1.3%, 7% and 27%, the last mostly in a few cases. Cross-sections typically moved under twofold, but at worst by over 10⁵ (in Ge). By the later, fuller set of those repeats, about one in nine distances between the minima, and one in seven Huang–Rhys factors, moved by 10% or more. Searching 26 crossings in all coordinates changed their barriers by about 20% of their mean, and lowered 5 by over 0.1 eV. In a small cell, VASP's HSE06 repeated 172 sums of the two relaxation energies to 0.3% of their mean in the wider gaps, and to 0.5% in the narrower. In one more it ended in another electronic state, and was 55% higher. A barrier that rests on an extended curve is rough. Searching 61 defects again, with three times the random moves, found a lower state at 7 of their 183 stable charges (4%).", "definitions": "Q is the mass-weighted distance along the straight line from the higher charge's minimum (x = 0) to the lower's (x = 1). A charge's relaxation energy is its energy at the other's structure above its own minimum. Its phonon energy is from the cell's curvature along Q about that minimum, and its Huang–Rhys factor counts the phonons in its relaxation. A barrier on the curves is the least classical energy at which the two states meet, with the carrier at its band's edge. Tunnelling or a crossing off the line can make a real activation energy far lower, and a repulsive centre's field adds to it. Marcus's is (released − λ)²/4λ, for the mean relaxation energy λ, where the two are within twofold. A capture is inverted if it releases more than the final charge's relaxation energy. Light's energies are vertical ones, between the level and that band's edge. They're given where they lie in the gap and both charges keep the carrier on the defect, and don't show that it glows. A width is at half height, for a Gaussian. It takes one vibration along the line for all those in the cell, and so is narrower than they would give wherever soft and stiff ones both take part. A cross-section is for direct capture by many phonons alone, into one final structure, and is the coefficient over √(3kT/m), with the density-of-states mass. It leaves out capture through excited or hydrogen-like states, other vibrations, Auger capture and light, so a real one can be far larger. The carrier is taken to be in its band, though many oxides trap holes by themselves. A host's atom between the sites, with an empty site beside it, has sometimes just swung aside by about 1 Å, with its bonds whole. A small v is a vacancy.", "notes_with_values_in_HSE06_unless_they_name_another_method": ["Some of these results are doubtful; see the notes after them."], "band_gap_eV": {"HSE06": 3.21, "DD-r²SCAN": 3.69, "HISS": 4.06, "r²SCAN": 2.36}, "level_above_valence_band_eV": {"HSE06": 0.56, "DD-r²SCAN": 0.8, "HISS": 0.92, "r²SCAN": 0.03}, "distance_between_the_minima_u½Å": {"HSE06": 2.16, "DD-r²SCAN": 2.18, "HISS": 2.3, "r²SCAN": 2.0}, "longest_move_of_an_atom_Å": {"HSE06": 0.13, "DD-r²SCAN": 0.13, "HISS": 0.14, "r²SCAN": 0.11}, "part_of_each_relaxation_energy_from_ions_beyond_the_cell_eV": 0.14, "states": [{"charge": 1, "net_spin_μB": 2, "structure_in_HSE06": "One N lies between the sites, with 1 N at 1.26 Å, 1 Li at 1.98 Å and 2 Ga at 2.18 to 2.21 Å. One Li lies 0.43 Å from a 4-fold site of Ga, with 4 N at 1.86 to 2.01 Å. One Mg lies on a 4-fold site of Ga, with 3 N at 1.98 to 2.00 Å. A 4-fold site of N is empty, 1.08 Å from the N, 2.21 Å from the Li and 5.02 Å from the Mg.", "relaxation_is_a_rough_one_from_an_extended_curve_in": "HSE06, DD-r²SCAN and r²SCAN", "relaxation_energy_eV": {"HSE06": 0.9, "DD-r²SCAN": 0.93, "HISS": 1.06, "r²SCAN": 0.68}, "phonon_energy_meV": {"HSE06": 38, "DD-r²SCAN": 38, "HISS": 38, "r²SCAN": 36}, "Huang_Rhys_factor": {"HSE06": 22.0, "DD-r²SCAN": 22.0, "HISS": 26.0, "r²SCAN": 17.0}}, {"charge": 0, "net_spin_μB": 1, "structure_in_HSE06": "One N lies between the sites, with 1 N at 1.37 Å, 1 Li at 2.00 Å and 2 Ga at 2.01 to 2.02 Å. One Li lies 0.34 Å from a 4-fold site of Ga, with 4 N at 1.89 to 2.02 Å. One Mg lies on a 4-fold site of Ga, with 3 N at 1.98 to 2.00 Å. A 4-fold site of N is empty, 1.03 Å from the N, 2.15 Å from the Li and 4.99 Å from the Mg.", "relaxation_energy_eV": {"HSE06": 1.04, "DD-r²SCAN": 1.07, "HISS": 1.18, "r²SCAN": 0.9}, "phonon_energy_meV": {"HSE06": 42, "DD-r²SCAN": 42, "HISS": 43, "r²SCAN": 41}, "Huang_Rhys_factor": {"HSE06": 23.0, "DD-r²SCAN": 23.0, "HISS": 26.0, "r²SCAN": 20.0}}], "electron_capture": {"reaction": "Li_Ga–Mg_Ga(+1) + e⁻ → Li_Ga–Mg_Ga(0)", "centre": "attractive", "energy_released_eV": {"HSE06": 2.65, "DD-r²SCAN": 2.89, "HISS": 3.14, "r²SCAN": 2.33}, "Marcus's_barrier_eV": {"HSE06": 0.73, "DD-r²SCAN": 0.89, "HISS": 0.9, "r²SCAN": 0.75}, "emitted_light_eV": {"HSE06": 1.61, "DD-r²SCAN": 1.82, "HISS": 1.96, "r²SCAN": 1.44}, "its_width_at_0_K_eV": {"HSE06": 0.51, "DD-r²SCAN": 0.52, "HISS": 0.54, "r²SCAN": 0.49}, "doubts_on_the_cross_section": "An attractive centre often captures much faster through its hydrogen-like states.", "direct_multiphonon_cross_section_at_300_K_cm²": {"HSE06": 1.5e-22, "DD-r²SCAN": 5.5e-24, "HISS": 1.3e-24, "r²SCAN": 1.2e-21}, "its_range_among_the_hybrids_in_decades": 2.1, "in_HSE06": {"coupling_eV_per_u½Å": 0.0072, "coupling_taken_at": "Li_Ga–Mg_Ga(+1)", "Sommerfeld_factor_at_300_K": 7.4, "coefficient_at_300_K_cm³_per_s": 3.9e-15, "cross_section_cm²": {"150 K": 1.8e-23, "450 K": 1.4e-21}, "its_activation_energy_near_300_K_eV": 0.13}}, "hole_capture": {"reaction": "Li_Ga–Mg_Ga(0) + h⁺ → Li_Ga–Mg_Ga(+1)", "centre": "neutral", "energy_released_eV": {"HSE06": 0.56, "DD-r²SCAN": 0.8, "HISS": 0.92, "r²SCAN": 0.03}, "barrier_rests_on_an_extended_curve_in": "HSE06, DD-r²SCAN and r²SCAN", "barrier_on_the_curves_eV": {"HSE06": 0.04, "DD-r²SCAN": 0.01, "HISS": 0.01}, "Marcus's_barrier_eV": {"HSE06": 0.04, "DD-r²SCAN": 0.01, "HISS": 0.01, "r²SCAN": 0.18}, "absorbed_light_that_frees_the_carrier_eV": {"HSE06": 1.6, "DD-r²SCAN": 1.87, "HISS": 2.1, "r²SCAN": 0.93}, "doubts_on_the_cross_section": "The coupling along the line is very weak, as it is where symmetry forbids it, so other vibrations, or a band just past the edge, may carry the capture.", "direct_multiphonon_cross_section_at_300_K_cm²": {"HSE06": 4.4e-17, "DD-r²SCAN": 1.4e-16, "HISS": 1.5e-16, "r²SCAN": 1.4e-19}, "its_range_among_the_hybrids_in_decades": 0.5, "in_HSE06": {"coupling_eV_per_u½Å": 0.0036, "coupling_taken_at": "Li_Ga–Mg_Ga(+1)", "Sommerfeld_factor_at_300_K": 1.0, "coefficient_at_300_K_cm³_per_s": 4.4e-10, "cross_section_cm²": {"150 K": 5.2e-17, "450 K": 4e-17}, "its_activation_energy_near_300_K_eV": -0.01}}, "agreement_between_methods": {"the_level_lies": {"in the gap's lower half": "HSE06, DD-r²SCAN, HISS and r²SCAN"}, "the_lower_barrier_on_the_curves_is": {"the hole's": "HSE06, DD-r²SCAN, HISS and r²SCAN"}, "the_electron's_capture_is": {"inverted": "HSE06, DD-r²SCAN, HISS and r²SCAN"}, "the_hole's_capture_is": {"not inverted": "HSE06, DD-r²SCAN, HISS and r²SCAN"}, "range_of_λ_among_the_hybrids_as_percent_of_its_mean": 15}, "atoms_in_HSE06": {"orbital_that_takes_the_carrier": "By Löwdin's projections at x = 0.5 and one k-point, which can make like atoms differ, it has 28% on N1 (mostly p), 25% on N2 (mostly p), 6% on Ga1 (mostly p), 5% on Ga4 (mostly p), 5% on Ga2 (mostly p) and 5% on Ga5 (mostly p), and 4% on the half of the atoms that is furthest from the defect.", "bonds_and_near_distances_that_change_most_Å_from_+1_to_0": ["Ga2–N1 2.213 → 2.015", "Ga5–N2 2.188 → 2.019", "N1–Ga1 2.175 → 2.013", "Ga4–N2 2.150 → 2.014", "N1–N2 1.263 → 1.370", "Ga2–N8 1.900 → 1.940"], "columns": "atom | place at x = 0, in Å from the defect's middle | move to x = 1, in Å | moments at x = 0 and 1, in μB | Bader charges likewise", "nearest_atoms": ["Li1 | 0.29 0.77 0.54 | 0.01 -0.07 -0.06 | 0.04 0.03 | 0.86 0.86", "Mg1 | -3.01 0.52 0.34 | 0.03 -0.02 -0.01 | 0.01 0.01 | 1.68 1.68", "N1 | 0.85 -0.79 -0.54 | 0.08 -0.06 -0.06 | 0.71 0.39 | -0.68 -0.92", "N2 | -0.41 -0.78 -0.53 | -0.03 -0.06 -0.06 | 0.66 0.37 | -0.73 -0.95", "N3 | 0.28 2.38 -0.39 | 0.00 -0.01 0.00 | 0.01 0.00 | -1.76 -1.76", "N4 | 0.28 0.44 2.38 | 0.00 -0.01 -0.02 | 0.01 0.01 | -1.76 -1.76", "N5 | -2.88 2.36 -0.38 | 0.00 -0.01 0.00 | 0.00 0.00 | -1.82 -1.83", "N6 | -2.89 0.41 2.32 | 0.00 0.00 -0.01 | 0.00 0.00 | -1.82 -1.82", "N7 | -4.54 -0.54 -0.37 | 0.01 0.00 0.00 | 0.00 0.00 | -1.82 -1.82", "Ga1 | 1.79 -2.54 0.34 | -0.04 0.09 -0.03 | 0.07 0.02 | 1.66 1.66", "Ga2 | 1.79 -0.51 -2.52 | -0.04 0.02 0.12 | 0.07 0.02 | 1.67 1.67", "Ga3 | 3.75 0.62 0.43 | -0.01 -0.01 -0.01 | 0.01 0.01 | 1.59 1.59", "Ga4 | -1.26 -2.55 0.34 | 0.04 0.09 -0.03 | 0.07 0.02 | 1.66 1.65", "Ga5 | -1.26 -0.51 -2.53 | 0.04 0.01 0.11 | 0.07 0.02 | 1.66 1.66", "N8 | 1.84 -2.36 -2.95 | 0.00 0.01 -0.01 | 0.03 0.02 | -1.68 -1.68"]}, "curves_in_HSE06": {"columns": "x | Q in u½Å | the cell's energy in eV above its own minimum, of Li_Ga–Mg_Ga(+1) | of Li_Ga–Mg_Ga(0). Brackets mark a point that the curve leaves out, as one charge's electrons are changing their state there or before it, and a dash one that wasn't obtained.", "points": ["-1.75 | -3.79 | 2.618 | (5.680)", "-1.30 | -2.82 | 1.410 | 4.304", "-0.86 | -1.87 | 0.606 | 2.898", "-0.42 | -0.92 | 0.144 | 1.751", "0.00 | 0.00 | 0.000 | 0.895", "0.25 | 0.54 | 0.049 | 0.516", "0.50 | 1.08 | 0.194 | 0.235", "0.75 | 1.62 | 0.428 | 0.060", "1.00 | 2.16 | (0.699) | 0.000", "1.38 | 2.99 | (0.866) | 0.152", "1.76 | 3.80 | – | 0.616", "2.12 | 4.59 | – | 1.416", "2.50 | 5.40 | – | 2.617"]}, "host_crystal": {"primitive_cell_Å": ["3.1839 0.0000 0.0000", "-1.5920 2.7574 0.0000", "0.0000 0.0000 5.1846"], "supercell_matrix": [[3, -1, 1], [-2, -3, 2], [1, -2, -2]], "nearest_image_Å": 12.6, "means_over_directions_in_r²SCAN": {"optical_permittivity": 5.43, "static_permittivity": 9.95, "mean_longitudinal_optical_phonon_meV": 91}, "masses_of_one_band_and_valley_in_HSE06": {"electron": {"density_of_states": 0.2, "harmonic_mean": 0.2}, "hole": {"density_of_states": 1.4, "harmonic_mean": 0.51}}}, "notes_on_the_results": {"notes_with_values_in_HSE06_unless_they_name_another_method": ["The search for starts, in HSE06 or r²SCAN, met a state well under its own lowest Li_Ga–Mg_Ga(+1), at this charge or another, in which the host had rearranged further or another defect had formed. That state wasn't taken as a start.", "In r²SCAN the search's lowest Li_Ga–Mg_Ga(0) had a net spin of 3 μB, but that method's values here are at HSE06's spin."]}, "run_times": ["HSE06 relaxation and search for lower electronic states in our DFT code, 3 runs (156 atoms): 22 to 33 s each on one H100.", "HSE06 in our DFT code: both charges' relaxations, the points of both curves, and the searches for lower electronic states (156 atoms): 224 s on one H100.", "HSE06 relaxation of the perfect supercell, and band edges in the primitive cell, in our DFT code (156 atoms): 19 s on one H200.", "HSE06 electron–phonon couplings with the band edges in our DFT code (156 atoms): 167 s on one H100.", "DD-r²SCAN in our DFT code: both charges' relaxations, the points of both curves, and the searches for lower electronic states (156 atoms): 305 s on one H100.", "DD-r²SCAN relaxation of the perfect supercell, and band edges in the primitive cell, in our DFT code (156 atoms): 17 s on one H200.", "HISS in our DFT code: both charges' relaxations, the points of both curves, and the searches for lower electronic states (156 atoms): 400 s on one H100.", "HISS relaxation of the perfect supercell, and band edges in the primitive cell, in our DFT code (156 atoms): 28 s on one H200.", "r²SCAN in our DFT code: both charges' relaxations, the points of both curves, and the searches for lower electronic states (156 atoms): 1,262 s on 32 vCPUs (AMD EPYC 9755).", "r²SCAN relaxation of the perfect supercell, and band edges in the primitive cell, in our DFT code (156 atoms): 12 s on one H200."]}